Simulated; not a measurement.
{"formula": "Hf3Ir3GaGe2", "space_group": "P-62m", "property": "relaxed structure and formation energy", "method": {"name": "r²SCAN", "program": "dft", "known_error": "On alloys and other crystals with few anions or none in our tests, it missed measured formation enthalpies by 0.05 eV per atom and volumes by 1.5% on average. Its competing phases and elements may have used any of our builds. Put on one zero, their energies agreed within 0.13 meV per atom in nine of ten, but about one magnetic run in fifty ended in another state."}, "notes": ["A learned potential took the relaxation's first steps, and DFT finished it. No distortion of lower symmetry was looked for, except any that an order of spins or orbitals brings, so the crystal may be unstable against one.", "The values with spin–orbit coupling rest on a further run, with no atom moved. All the others leave it out.", "The hull is built from a list of measured and predicted phases of these elements, in the same method. Most of those were relaxed by a learned potential and then loosely by DFT, which in a few left the potential's cell as it was.", "In our tests the cohesive energies of 22 transition metals missed by 0.4 eV per atom on average, and a compound carries its elements' errors in proportion.", "The states at the Fermi level are averaged over about 0.1 eV.", "Our list of phases has no other structure of this formula, so none was compared."], "values": {"formation_energy_eV_per_atom": -0.924, "energy_above_hull_meV_per_atom": 0, "cohesive_energy_eV_per_atom": 6.6, "band_gap_eV": 0.0, "states_at_fermi_level_per_eV_per_atom": 0.32, "unenhanced_sommerfeld_coefficient_mJ_per_K2_per_mol_of_atoms": 0.75, "density_g_per_cm3": 14.96, "volume_Å3_per_atom": 16.36, "magnetic_order": "none", "formation_energy_with_spin_orbit_eV_per_atom": -0.921, "band_gap_with_spin_orbit_eV": 0.0, "states_at_fermi_level_with_spin_orbit_per_eV_per_atom": 0.33, "dimensions_of_bonding": 3, "is_polar": false, "nearest_neighbours_Å": {"Ir–Ge": 2.51, "Ir–Ga": 2.56, "Hf–Ge": 2.78}, "neighbours": {"Hf": "4 Ge at 2.78 Å, 1 Ga at 2.81 Å, 6 Ir (2 at 2.90 and 4 at 3.15 Å) and 4 Hf at 3.35 Å", "Ir": "2 Ge at 2.51 Å, 2 Ga at 2.56 Å, 2 Ir at 2.78 Å and 6 Hf (2 at 2.90 and 4 at 3.15 Å)", "Ga": "6 Ir at 2.56 Å and 3 Hf at 2.81 Å", "Ge": "3 Ir at 2.51 Å and 6 Hf at 2.78 Å"}, "shortest_distances_of_other_pairs_Å": {"Ge–Ge": 3.77, "Ga–Ga": 4.0}, "lowest_mixture_of_other_formulas": [{"formula": "HfIrGe", "space_group": "Pnma", "share_of_atoms": 0.667, "formation_energy_eV_per_atom": -0.895, "structure_is_from": "the Materials Project"}, {"formula": "HfIrGa", "space_group": "P-62m", "share_of_atoms": 0.333, "formation_energy_eV_per_atom": -0.924, "structure_is_by_analogy": true}], "energy_above_that_mixture_meV_per_atom": -19}, "structure": {"cell": {"a": 6.522, "c": 3.997}, "sites": [["Hf", "3f", 0.4306, 0, 0], ["Ir", "3g", 0.7536, 0, 0.5], ["Ga", "1a", 0, 0, 0], ["Ge", "2d", "1/3", "2/3", 0.5]], "relaxed_in": "r²SCAN", "before_relaxation": {"source": "a calculated one, made by putting other elements into a structure from the Materials Project or the Crystallography Open Database and relaxing it with the learned potential PET-OMat", "space_group": "P-62m", "cell": {"a": 6.628, "c": 3.94}, "sites": [["Hf", "3f", 0.4261, 0, 0], ["Ir", "3g", 0.7524, 0, 0.5], ["Ga", "1a", 0, 0, 0], ["Ge", "2d", "1/3", "2/3", 0.5]]}}, "notes_on_the_results": {"notes": ["The formation energy is relative to hcp Hf, fcc Ir, α-Ga and diamond Ge.", "No lower state came from starting with parallel spins."]}, "run_times": {"relaxation_and_ground_state": ["r²SCAN single point, 5 runs (9 atoms): from 13 s (324 k-points, light settings) to 45 s (832 k-points) on 4 vCPUs (AMD EPYC), summing to 1.9 min.", "r²SCAN relaxation (9 atoms, 360 k-points, 6 steps): 32 s on 4 vCPUs (AMD EPYC).", "r²SCAN single point with band energies (9 atoms, 360 k-points, bands at 144 k-points): 44 s on 4 vCPUs (AMD EPYC).", "r²SCAN single point with density of states (9 atoms, 200 k-points, 1,600-point k-mesh for the density of states): 30 s on 4 vCPUs (AMD EPYC).", "r²SCAN+SOC single point with density of states (9 atoms, 200 k-points, 1,600-point k-mesh for the density of states): 36 s on 16 vCPUs (AMD EPYC).", "Together these used 24 vCPU-minutes."]}}